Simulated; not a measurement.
{"formula": "Eu6PoO12", "space_group": "R-3", "property": "band gap", "method": {"name": "HSE06, without phonons or spin–orbit coupling", "program": "dft", "known_error": "We have no test on trivalent europium, whose empty 4f level may set the gap, and in our tests on three chalcogenides of divalent europium, whose gaps start from 4f levels, HSE06 was 1 to 1.5 eV narrower than the measured gap."}, "notes": ["Spin–orbit coupling, which is left out, splits a partly filled f shell, and may change this gap markedly.", "The remaining notes are on the crystal's structure and ground state.", "Nearly all the compounds of Po from which the hull is built are copies of like elements' compounds, so a missing competing phase is likelier than usual.", "r²SCAN puts Eu's filled 4f levels too high, which narrows the gap of a compound of divalent Eu or closes it, and its volume can be 5% too small. It also binds trivalent Eu too weakly, by about 0.6 eV for each Eu atom beyond its usual error, in our test against measurement.", "r²SCAN can choose the wrong magnetic order, or give one to a crystal that really has none."], "caution": "The crystal's structure or ground state is in some doubt; see the notes after the results.", "values": {"band_gap_eV": 2.25, "gap_type": "direct", "valence_top_at": "Γ", "conduction_bottom_at": "Γ", "least_direct_gap_eV": 2.25, "band_gap_with_spin_orbit_eV": null}, "structure": {"cell": {"a": 10.035, "c": 9.635}, "sites": [["Eu", "18f", 0.0438, 0.2544, 0.6477], ["Po", "3a", 0, 0, 0], ["O", "18f", 0.0315, 0.2246, 0.4009], ["O", "18f", 0.0453, 0.1937, 0.8893]], "relaxed_in": "r²SCAN", "starting_structure": "a guess, made by putting other elements into another crystal's structure, with its cell estimated from like compounds, by learned potentials and a fit to DFT's volumes"}, "ground_state": {"method": "r²SCAN", "program": "dft", "energy_above_hull_meV_per_atom": 0, "band_gap_eV": 0.17, "band_gap_with_spin_orbit_eV": 0.17, "magnetic_order": "ferromagnetic"}, "notes_on_the_results": {"notes": ["Both edges belong to the majority spin.", "HSE06 with spin–orbit coupling isn't set up here for magnets. The change that the coupling makes in r²SCAN would leave a gap of 2.25 eV, but what it does to this partly filled shell there needn't hold in HSE06.", "The remaining notes are on the crystal's structure and ground state.", "Its Eu has a moment of about 6 μB, which marks it as trivalent, or nearly so. The real trivalent ion has no moment in its ground state, since its orbital moment, which is left out here, cancels its spin. r²SCAN also puts its one empty majority-spin 4f level at or just above the Fermi level, which closes any real gap or makes it far too narrow."]}, "run_times": {"this_property": ["HSE06 single point with band energies (19 atoms, 28 k-points, bands at 3 k-points, spin-polarised): 73 s on 16 vCPUs (AMD EPYC)."]}}